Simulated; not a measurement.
{"formula": "Au3Bi2Sb", "space_group": "Cmcm", "property": "Mössbauer parameters", "of": {"nucleus": "197Au"}, "method": {"name": "r²SCAN+rVV10", "program": "dft", "known_error": "Those of linear gold(I) were 11 to 38% too small, and those of square-planar gold(III) up to 1.9 mm/s off, most of all where the measured one is near zero."}, "notes": ["Spin–orbit coupling is left out, which can move the gradients at and beside Au, Bi and Sb. In our tests it moved some heavy elements' by next to nothing, and Bi's in Bi₂Se₃ by over half."], "caution": "Some of these results are doubtful; see the notes after them.", "structure": {"cell": {"a": 13.646, "b": 7.757, "c": 5.558}, "sites": [["Au", "4a", 0, 0, 0], ["Au", "8e", 0.3468, 0, 0], ["Bi", "8g", 0.1723, 0.1607, 0.25], ["Sb", "4c", 0, 0.6761, 0.25]], "relaxed_in": "r²SCAN+rVV10", "starting_structure": "a calculated one from the Alexandria database"}, "values": {"sites": {"Au1": {"isomer_shift_mm_per_s": null, "quadrupole_splitting_mm_per_s": -1.19, "Vzz_1e21_V_per_m2": -10.9, "asymmetry": 0.47, "Vzz_axis": "along c (towards a neighbouring Au)"}, "Au2": {"isomer_shift_mm_per_s": null, "quadrupole_splitting_mm_per_s": -1.13, "Vzz_1e21_V_per_m2": -10.6, "asymmetry": 0.11, "Vzz_axis": "along c (towards a neighbouring Au)"}}}, "ground_state": {"method": "r²SCAN+rVV10", "program": "dft", "energy_above_hull_meV_per_atom": 19, "magnetic_order": "none"}, "notes_on_the_results": {"notes": ["The parameters are for atoms at rest. Velocities are for the γ ray of 77.3 keV. The splitting has the sign of eQVzz, for the ground level's tabulated quadrupole moment Q of +547 mb (Stone, IAEA, INDC(NDS)-0833, 2021). A site's number counts its element's sites in the structure's order.", "At Au1 the isomer shift comes out as +1.69 mm/s.", "At Au1, a coarser mesh of k-points changes the quadrupole splitting by 0.06 mm/s.", "At Au2 the isomer shift comes out as +1.68 mm/s.", "By Löwdin's projections in the DFT code, Au1's d orbitals hold 9.65 electrons, and dxy + dx²−y² − (dxz + dyz)/2 − dz² is 0.00, with z along the axis of Vzz; Au2's d orbitals hold 9.66 electrons, and dxy + dx²−y² − (dxz + dyz)/2 − dz² is 0.00, with z along the axis of Vzz. These counts move charge from anions to cations, so they compare only between sites with like neighbours, and to about 0.03 electron. A positive imbalance makes Vzz more positive, but uneven p orbitals, which aren't counted, often outweigh it.", "The isomer shift is against a source in Pt, from the density at the nucleus by a straight line that is fitted to the measured shifts of 12 sites. It misses those by nearly a fifth of their range, so the shift isn't given as a value."]}, "run_times": {"this_property": ["r²SCAN+rVV10 single point with electric field gradients (12 atoms, 640 k-points): 91 s on 4 vCPUs (Intel Xeon).", "r²SCAN+rVV10 single point with electric field gradients on a coarser k-mesh as a check (12 atoms, 320 k-points): 38 s on 4 vCPUs (Intel Xeon).", "r²SCAN+rVV10 single point (12 atoms, 320 k-points): 21 s on 16 vCPUs (AMD EPYC).", "Together these used 14 vCPU-minutes."]}}